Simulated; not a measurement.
{"formula": "WSe2", "space_group": "P-6m2", "property": "band gap", "method": {"name": "HSE06, without phonons or spin–orbit coupling, but for the values that name the coupling", "program": "dft", "known_error": "In our tests on 150 semiconductors to which it gave 1 to 4 eV, HSE06 missed the measured gap by 0.3 eV on average, and was up to about 1 eV too narrow in ionic ones."}, "notes": ["HSE06's band edges were sought on its k-mesh, at points where the ground state's bands lie at or near their edges, and where its own levels pointed to a narrower gap. So a place that symmetry doesn't fix is usually taken from those bands, and is only rough.", "The change that spin–orbit coupling makes to the gap is from HSE06 made self-consistent with it.", "In our tests on 16 gaps under 4 eV, HSE06 with the coupling was 0.2 eV narrower than measured on average, and it can be 1 eV narrower in an ionic crystal.", "Coordinates of k are in the reciprocal axes of the conventional cell."], "structure": {"cell": {"a": 3.299, "c": 20.329}, "sites": [["W", "1a", 0, 0, 0], ["W", "2h", "1/3", "2/3", 0.3234], ["Se", "2g", 0, 0, 0.2415], ["Se", "2g", 0, 0, 0.4053], ["Se", "2h", "1/3", "2/3", 0.0819]], "relaxed_in": "r²SCAN+rVV10", "starting_structure": "a calculated one from the Alexandria database"}, "values": {"band_gap_eV": 1.6, "gap_type": "indirect", "valence_top_at": "A", "conduction_bottom_at": "near k = (0.18, 0.18, 0)", "least_direct_gap_eV": 1.96, "least_direct_gap_at": "H", "band_gap_with_spin_orbit_eV": 1.46, "least_direct_gap_with_spin_orbit_eV": 1.67}, "measured": ["Measured on WSe2 (phase not stated): band gap 1.2 eV (multilayer, approximate).", "Measured on WSe2 (2H): band gap 1.2 eV (indirect, bulk, approximate).", "Measured on WSe2 (2H, P63/mmc): band gap 1.2 eV.", "Measured on WSe2 (2H, P63/mmc): smallest direct gap 1.71 eV (77 K, A exciton transition energy, exciton binding not added)."], "ground_state": {"method": "r²SCAN+rVV10", "program": "dft", "energy_above_hull_meV_per_atom": 9, "band_gap_eV": 1.2, "band_gap_with_spin_orbit_eV": 1.11, "magnetic_order": "none"}, "notes_on_the_results": {"notes": ["The remaining notes are on the crystal's structure and ground state.", "The crystal lies 9 meV per atom above another structure of this formula, a measured one (COD 9012193) in space group P6_3/mmc."]}, "run_times": {"this_property": ["HSE06 single point with band energies, 2 runs (9 atoms): 12 s (25 k-points, bands at 3 k-points) and 34 s (128 k-points, bands at 5 k-points) on 16 vCPUs (AMD EPYC).", "HSE06+SOC single point with band energies (9 atoms, 25 k-points, bands at 3 k-points): 1.7 min on 16 vCPUs (AMD EPYC).", "Together these used 39 vCPU-minutes."]}}